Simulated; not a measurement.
{"formula": "La2AgAuGe2", "space_group": "P-6m2", "property": "optical response and colour of a metal", "method": {"name": "r²SCAN", "program": "dft", "known_error": "In our tests on 21 metals, its reflectance near 633 nm missed the measured one by 4 percentage points in the median, but by 19 to 28 in copper, TiN and AuAl₂, and in an earlier test by 38 in VN."}, "notes": ["The spectrum is that of independent particles, without local fields or spin–orbit coupling. The free electrons' damping isn't calculated, but taken as 0.1 eV. The transitions between bands are smeared by 0.1 eV, and their lifetimes, which would smooth peaks and dips, are left out.", "A reflectance is a flat surface's at normal incidence, and the colour is that of its mirror reflection in daylight. They and ε are means over polarisations. The film is free-standing and has that mean ε, and the sunlight is AM1.5G. The sphere is far smaller than the wavelength, and a value for a range is a mean over photon energy.", "r²SCAN misplaces the f levels of La, so the transitions from or to them are unreliable."], "caution": "Some of these results are doubtful; see the notes after them.", "structure": {"cell": {"a": 4.513, "c": 8.194}, "sites": [["La", "2g", 0, 0, 0.251], ["Ag", "1c", "1/3", "2/3", 0], ["Au", "1f", "2/3", "1/3", 0.5], ["Ge", "1d", "1/3", "2/3", 0.5], ["Ge", "1e", "2/3", "1/3", 0]], "relaxed_in": "r²SCAN", "starting_structure": "a calculated one from the Open Quantum Materials Database"}, "values": {"unscreened_plasma_energy_of_free_electrons_eV": null, "polarisation_of_plasmon_and_onset": "none, as they are those of the mean ε", "lowest_plasmon_eV": null, "interband_onset_eV": null, "reflectance_percent": {"450 nm": 43, "550 nm": 43, "633 nm": 47, "650 nm": 49}, "permittivity_at_633_nm": {"ε1": 1.0, "ε2": 15}, "interband_ε2": {"0.5 eV": 12, "0.75 eV": 7.0, "1 eV": 37, "1.25 eV": 36, "1.5 eV": 26, "2 eV": 14, "3 eV": 12, "5 eV": 9.4}, "colour_CIELAB": {"L*": 72, "a*": 1, "b*": 0, "C*": 1}, "sunlight_absorbed_by_an_opaque_piece_percent": 49, "daylight_through_a_10_nm_film_percent": 31, "width_of_hyperbolic_range_eV": 0.0, "absorption_of_a_small_sphere_in_water_um2_per_um3": {"400 to 700 nm": 16, "700 to 1350 nm": 4.3}, "mean_interband_ε2_from_800_to_2500_nm": 25}, "ground_state": {"method": "r²SCAN", "program": "dft", "energy_above_hull_meV_per_atom": 6, "magnetic_order": "none"}, "notes_on_the_results": {"notes": ["In this method it is a semimetal, whose few free carriers depend on how the Fermi level is smeared. Their plasma energy comes out about 1.4 eV (1.6 across c and 0.7 along c), which is too rough to count as a value, and the plasmon gets none either.", "Up to 8 eV, the mean ε₂ of the transitions between bands has local peaks of 52 at 1.1 eV and 12 at 3.9 eV. It is already over 1 at 0.3 eV, the lowest energy that is looked at, so no onset is given.", "At 633 nm, depending on the polarisation, it reflects 49% across c and 44% along c, a contrast of 5 points.", "The absorption of a small sphere of it in water has no strong, clear peak between 0.5 and 5 eV, but rises to 50 μm² per μm³ by 5 eV. The sphere's plasmon needs ε₁ near −3.5 and a small ε₂.", "From 7.14 eV to 8 eV, the highest that is looked at, ε₁ is negative for one polarisation and positive for another, and that is the widest of several such stretches. But to count as hyperbolic it has to be larger in size than ε₂ in both, and no such range is 0.05 eV wide. Within that stretch it comes nearest at 7.44 eV, where ε is −2.0 + 3.8i across c and 0.68 + 3.2i along c."]}, "run_times": {"this_property": ["r²SCAN single point with independent-particle optics (6 atoms, 600 k-points, 110 bands, k·p interpolation between the k-points): 79 s on 4 vCPUs (AMD EPYC)."]}}